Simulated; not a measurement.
{"formula": "Zr4Co3Si", "space_group": "Pm", "property": "Bader charges", "method": {"name": "r²SCAN, with Bader's analysis of the density", "program": "our DFT code", "known_error": "In our tests on over 100 crystals, our DFT code's and VASP's mean charges of an element differed by 0.01 e in the median, and by about 0.3 e at most, in perchlorates, where our DFT code's match a calculation with all the electrons."}, "notes": ["Sites are numbered by element in the order of the structure's list, and are given only where an element's atoms differ by 0.05 e or more.", "A Bader charge is not an oxidation state: in a salt it's usually smaller, and in an alloy it also counts how the atoms share the space.", "Our own script averages the atoms' charges, and gives any maximum of the density on a bond between two like atoms of a non-metal or metalloid to those atoms.", "Electrons between the atoms, as in an electride, count as an atom's unless the density has a maximum there.", "The remaining notes are on the crystal's structure and ground state.", "r²SCAN puts the magnetic metals Cr, Fe and Co too low in energy beside many of their compounds, so one that has been made can seem unstable, most of all where that element is among its competing phases.", "r²SCAN can give a metal moments that are too large, or that the real one lacks, and can choose the wrong order."], "caution": "The crystal's structure or ground state is in some doubt; see the notes after the results.", "structure": {"cell": {"a": 5.359, "b": 4.039, "c": 6.235, "beta": 89.18}, "sites": [["Zr", "1a", 0, 0, 0], ["Zr", "1a", 0.2412, 0, 0.5267], ["Zr", "1b", 0.4942, 0.5, 0.1652], ["Zr", "1b", 0.7087, 0.5, 0.6749], ["Co", "1a", 0.517, 0, 0.8998], ["Co", "1a", 0.7362, 0, 0.3772], ["Co", "1b", 0.2083, 0.5, 0.791], ["Si", "1b", -0.0029, 0.5, 0.305]], "relaxed_in": "r²SCAN", "starting_structure": "a calculated one from the Open Quantum Materials Database"}, "values": {"mean_charges_e": {"Zr": 1.38, "Co": -1.36, "Si": -1.44}, "charges_of_unlike_sites_e": {"Co1": -1.47, "Co2": -1.21, "Co3": -1.39}, "mean_basin_volumes_Å3": {"Zr": 14.8, "Co": 18.3, "Si": 20.9}}, "ground_state": {"method": "r²SCAN", "program": "our DFT code", "energy_above_hull_meV_per_atom": 136, "magnetic_order": "ferrimagnetic", "kind_of_order_is_decided_in_this_method": false}, "notes_on_the_results": {"notes": ["The remaining notes are on the crystal's structure and ground state.", "The magnetic order is undecided, since the lowest states are too close to rank with confidence."]}, "run_times": {"this_property": ["Our DFT code, r²SCAN single point with Bader charges (8 atoms, 648 k-points, spin-polarised): 1.9 min on 16 vCPUs (AMD EPYC)."]}}